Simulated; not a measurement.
{"formula": "SrMgF4", "space_group": "P2_1", "property": "relaxed structure and ground state", "method": {"name": "AM05", "program": "VASP 6.6.1", "in_general": "The crystal is relaxed with density functional theory in VASP, a plane-wave PAW code, using AM05, a GGA functional, with spin. DFT starts from a learned potential's guess (PET-MAD or PET-OMat) where that lies near the starting structure, and from the starting structure too where the guess goes far. A few collinear magnetic orders are tried wherever a moment survives, and the relaxation keeps the starting symmetry unless such an order lowers it. All this is at 0 K, for perfectly ordered crystals, without zero-point energy, spin–orbit coupling, a Hubbard U or long-range dispersion forces. VASP gives the energies, forces and stresses, and our own optimiser moves the atoms and the cell, with the stress corrected for the finite cutoff."}, "values": {"volume_Å3_per_atom": 13.51, "density_g_per_cm3": 3.85, "band_gap_eV": 6.88, "least_direct_gap_eV": 6.88, "magnetic_order": "none"}, "structure": {"cell": {"a": 7.596, "b": 16.93, "c": 7.823, "beta": 104.84}, "sites": [["Sr", "2a", 0.1558, 0, 0.162], ["Sr", "2a", 0.1408, 0.67, 0.6589], ["Sr", "2a", 0.1655, 0.3353, 0.6655], ["Sr", "2a", 0.1844, 0.6819, 0.1681], ["Sr", "2a", 0.2055, 0.0172, 0.6812], ["Sr", "2a", 0.2275, 0.355, 0.1819], ["Mg", "2a", 0.3278, 0.8601, 0.4566], ["Mg", "2a", 0.3298, 0.8575, 0.9564], ["Mg", "2a", 0.3315, 0.1934, 0.9593], ["Mg", "2a", 0.3398, 0.1933, 0.4571], ["Mg", "2a", 0.3399, 0.5252, 0.4625], ["Mg", "2a", 0.3429, 0.526, 0.9593], ["F", "2a", 0.0912, 0.9202, 0.8733], ["F", "2a", 0.0975, 0.5854, 0.3848], ["F", "2a", 0.0993, 0.9248, 0.4264], ["F", "2a", 0.0988, 0.2588, 0.926], ["F", "2a", 0.1144, 0.2611, 0.3761], ["F", "2a", 0.1107, 0.5897, 0.9165], ["F", "2a", 0.1623, 0.7653, 0.4295], ["F", "2a", 0.1704, 0.1002, 0.4021], ["F", "2a", 0.1712, 0.4338, 0.902], ["F", "2a", 0.1827, 0.0969, 0.9386], ["F", "2a", 0.212, 0.426, 0.4477], ["F", "2a", 0.2121, 0.756, 0.9085], ["F", "2a", 0.2734, 0.193, 0.6918], ["F", "2a", 0.277, 0.8592, 0.1939], ["F", "2a", 0.3314, 0.5497, 0.7088], ["F", "2a", 0.3444, 0.5049, 0.2106], ["F", "2a", 0.3774, 0.8729, 0.718], ["F", "2a", 0.3751, 0.2081, 0.2174], ["F", "2a", 0.4198, 0.9736, 0.4533], ["F", "2a", 0.425, 0.9689, 0.0072], ["F", "2a", 0.428, 0.3066, 0.9513], ["F", "2a", 0.4358, 0.6345, 0.4425], ["F", "2a", 0.4509, 0.2994, 0.5231], ["F", "2a", 0.451, 0.6312, 0.0411]], "relaxed_in": "AM05", "starting_structure": "a measured one from the Crystallography Open Database", "before_relaxation": {"space_group": "P2_1", "cell": {"a": 7.493, "b": 16.925, "c": 7.825, "beta": 105.04}, "sites": [["Sr", "2a", 0.1619, 0, 0.1651], ["Sr", "2a", 0.1635, 0.6701, 0.6649], ["Sr", "2a", 0.1692, 0.3342, 0.6655], ["Sr", "2a", 0.1836, 0.6773, 0.1689], ["Sr", "2a", 0.2084, 0.0159, 0.6802], ["Sr", "2a", 0.2217, 0.3509, 0.1805], ["Mg", "2a", 0.329, 0.8571, 0.4579], ["Mg", "2a", 0.3296, 0.8553, 0.9568], ["Mg", "2a", 0.3317, 0.1908, 0.9597], ["Mg", "2a", 0.3367, 0.1904, 0.4568], ["Mg", "2a", 0.3366, 0.5228, 0.4621], ["Mg", "2a", 0.3408, 0.523, 0.9577], ["F", "2a", 0.0934, 0.9186, 0.8749], ["F", "2a", 0.0952, 0.5835, 0.3906], ["F", "2a", 0.0993, 0.922, 0.4246], ["F", "2a", 0.1006, 0.2561, 0.9221], ["F", "2a", 0.1079, 0.2565, 0.3804], ["F", "2a", 0.1103, 0.5874, 0.9095], ["F", "2a", 0.1631, 0.7637, 0.4274], ["F", "2a", 0.1717, 0.0972, 0.4035], ["F", "2a", 0.1715, 0.4314, 0.9036], ["F", "2a", 0.1778, 0.0958, 0.9344], ["F", "2a", 0.2035, 0.4248, 0.4416], ["F", "2a", 0.2036, 0.7564, 0.9114], ["F", "2a", 0.2838, 0.1893, 0.6962], ["F", "2a", 0.2872, 0.8586, 0.1963], ["F", "2a", 0.3337, 0.5418, 0.7102], ["F", "2a", 0.3437, 0.5101, 0.2099], ["F", "2a", 0.3753, 0.867, 0.719], ["F", "2a", 0.3776, 0.2042, 0.2174], ["F", "2a", 0.4252, 0.97, 0.4613], ["F", "2a", 0.4286, 0.966, 0.0008], ["F", "2a", 0.4302, 0.3029, 0.9537], ["F", "2a", 0.4351, 0.6329, 0.4534], ["F", "2a", 0.4467, 0.297, 0.5192], ["F", "2a", 0.4481, 0.6293, 0.0251]]}}, "measured": ["Measured at 298 K: a = 7.493 Å, b = 16.925 Å, c = 7.825 Å and β = 105.04° (Ishizawa et al., Acta Crystallographica C, 2001; COD 2012071). The relaxed volume is 1.5% larger. In the measured cell, the relaxed fractional coordinates put every atom within 0.17 Å of its measured place."], "notes_on_the_results": {"notes": ["Relaxed SrMgF₄: space group P2_1, 72 atoms in the primitive cell, 13.51 Å³ per atom, 3.85 g/cm³", "Neighbours: Sr1 and Sr3 have 9 F at 2.39 to 2.75 Å. Sr2 has 7 F at 2.38 to 2.58 Å [1 more F at 3.19 Å]. Sr4 has 9 F (7 at 2.44 to 2.62 and 2 at 3.06 to 3.08 Å) [1 more F at 3.22 Å]. Sr5 has 10 F at 2.47 to 3.31 Å [2 more F at 3.44 to 3.51 Å]. Sr6 has 10 F at 2.43 to 2.93 Å. Mg1, Mg2, Mg3, Mg4, Mg5 and Mg6 have 6 F at 1.93 to 2.06 Å [MgF₆ octahedron, angles 77 to 102°]. F1, F2, F3, F4, F5, F6, F7, F8 and F9 have 1 Mg at 2.01 to 2.06 Å and 3 Sr at 2.44 to 2.68 Å. F10 has 1 Mg at 1.97 Å and 3 Sr (1 at 2.44, 1 at 2.47 and 1 at 3.06 Å). F11 and F12 have 1 Mg at 1.93 Å and 2 Sr at 2.38 to 2.44 Å. F13 and F14 have 2 Mg at 1.99 to 2.03 Å (154 to 158° apart) and 2 Sr (1 at 2.54 and 1 at 3.02 to 3.08 Å). F15, F18, F22 and F24 have 2 Mg at 1.96 to 2.01 Å (137 to 158° apart) and 1 Sr at 2.47 to 2.71 Å. F16 has 2 Mg at 2.00 and 2.01 Å (160° apart) and 3 Sr (1 at 2.68, 1 at 3.22 and 1 at 3.31 Å). F17, F19, F20, F21 and F23 have 2 Mg at 1.94 to 2.06 Å (134 to 155° apart) and 2 Sr at 2.63 to 2.93 Å. The shortest Sr–Mg distance is 3.33 Å, Mg–Mg 3.69 Å and Sr–Sr 3.89 Å.", "Elemental F couldn't be calculated in AM05, so there is no formation energy.", "Magnetism: no moments survive from a start with parallel spins.", "Band gap (AM05): 6.88 eV, direct, at Γ."]}, "run_times": {"this_calculation": ["The learned potential PET-MAD, first guess at the structure, which DFT may not use (72 atoms): 14 s on 4 vCPUs (Intel Xeon).", "VASP, AM05 single point, 2 runs (72 atoms): 13 min (6 k-points, spin-polarised, light settings) and 19 min (20 k-points) on 32 vCPUs.", "The learned potential PET-OMat, finite-difference Hessian to precondition DFT's relaxation (72 atoms): 33 s on 4 vCPUs (Intel Xeon).", "VASP, AM05 relaxation (72 atoms, 6 k-points, 7 steps): 71 min on 32 vCPUs (Intel Xeon).", "VASP, AM05 single point with band energies (72 atoms, 12 k-points, bands at 47 k-points): 68 min on 32 vCPUs (Intel Xeon).", "Together these used 91 vCPU-hours."]}}